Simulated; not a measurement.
{"formula": "Ca3La2Si4", "space_group": "P2_1/c", "property": "surface energy and band edges", "of": {"face": "(1 1 -1)", "terminations": ["half a plane of Ca, with La at 0.38 Å beneath it as cut", "half a plane of Ca, with La at 0.38 Å beneath it as cut"]}, "method": {"name": "r²SCAN on a slab, with HSE06 for the band edges that are marked so", "program": "dft", "known_error": "In our tests on ten faces, ionisation energies were on average 0.4 eV off in HSE06 and 0.8 in r²SCAN, and up to 1.1 and 1.7 too low (MgO), and seven faces' affinities 0.3 and 0.4 eV off on average, and up to 0.9 and 1.2; the surface energy is untested."}, "notes": ["The cut leaves half of one plane on each side, and a face that ends in a whole plane can have very different values.", "The slab's two sides end in the same planes, but their atoms may lie differently, so its energy and stress are their means, and any pair of numbers has one for each.", "The slab is bare and stoichiometric. A learned potential (PET-OMat) chose its cut and starting positions, from which r²SCAN relaxed it, with its middle held. A reconstruction may have been missed."], "caution": "The crystal's structure or ground state is in some doubt; see the notes after the results.", "values": {"mean_surface_energy_J_per_m2": 0.95, "ionisation_energy_eV": [2.24, 2.23], "electron_affinity_eV": [2.0, 1.99], "ionisation_energy_hse06_eV": [2.27, 2.26], "electron_affinity_hse06_eV": [1.94, 1.93], "mean_tensile_surface_stress_averaged_over_directions_N_per_m": 0.5, "outer_atoms_move_out_from_slab_middle_A": [{"Ca": -0.21}, {"Ca": -0.22}]}, "structure": {"cell": {"a": 8.017, "b": 8.001, "c": 7.623, "beta": 105.13}, "sites": [["Ca", "2a", 0, 0, 0], ["Ca", "4e", 0.257, 0.1812, 0.7481], ["La", "4e", 0.2985, 0.6876, 0.9084], ["Si", "4e", 0.0098, 0.6088, 0.114], ["Si", "4e", 0.4238, 0.0248, 0.1175]], "relaxed_in": "r²SCAN", "starting_structure": "a calculated one from the Alexandria database", "slab": {"atoms": 90, "thickness_A": 24.5, "surface_cell": {"a": 9.51, "b": 11.05, "gamma": 66.4}}}, "ground_state": {"method": "r²SCAN", "program": "dft", "energy_above_hull_meV_per_atom": 6, "magnetic_order": "none"}, "notes_on_the_results": {"notes": ["The cut breaks 10.4 Ca–Si (3.00 to 3.29 Å) and 6.2 La–Si (3.16 to 3.40 Å) bonds per nm², besides 4.2 Ca–Ca (3.48 to 3.51 Å), 4.2 Ca–La (3.65 to 3.71 Å), 2.1 La–La (3.94 Å) and 2.1 La–Si (3.94 Å) contacts, for the two new faces together.", "Another cut of this face gives 1.0 J/m², as the mean of its two sides.", "Another cut of this face gives 0.98 J/m².", "The remaining notes are on the crystal's structure and ground state.", "The crystal lies 6 meV per atom above another structure of this formula, one built by analogy with a form of Pr₂Sc₃Si₄, in space group Pnma.", "In r²SCAN, a gap as narrow as this crystal's is often half the real one, or less."]}, "run_times": {"this_property": ["The learned potential PET-OMat, first guess at the structure, which DFT may not use (18 atoms): 7 s on 4 vCPUs (AMD EPYC).", "The learned potential PET-OMat, screening and relaxations of candidate slabs, 3 runs (at most 128 atoms): from 51 s (1 face) to 6.3 min (15 faces) on 16 vCPUs (AMD EPYC), summing to 8.2 min.", "r²SCAN single point, 21 runs: from 8 s (18 atoms, 80 k-points) to 14 min (180 atoms, 20 k-points, cell with vacuum) on 16 vCPUs (Intel Xeon), summing to 63 min.", "r²SCAN single point, 2 runs: 42 s (18 atoms, 63 k-points) and 45 s (36 atoms, 6 k-points, cell with vacuum) on 4 vCPUs (Intel Xeon).", "r²SCAN relaxation in a fixed cell, 12 runs (cell with vacuum): from 20 s (36 atoms, 9 k-points, 5 steps) to 9.7 min (90 atoms, 16 k-points, 5 steps) on 16 vCPUs (Intel Xeon), summing to 34 min.", "r²SCAN relaxation in a fixed cell (180 atoms, 12 k-points, cell with vacuum, 5 steps): 8.0 min on 32 vCPUs (Intel Xeon).", "HSE06 single point with band energies, 3 runs (18 atoms, 36 k-points): from 35 s (bands at 7 k-points) to 63 s (bands at 17 k-points) on 32 vCPUs (Intel Xeon), summing to 2.4 min.", "r²SCAN single point with band energies, 2 runs (18 atoms, bands at 1 k-point): 23 s (36 k-points) and 23 s (40 k-points) on 4 vCPUs (Intel Xeon).", "r²SCAN single point with band energies, 3 runs (cell with vacuum): from 2.1 min (54 atoms, 16 k-points, bands at 20 k-points) to 23 min (180 atoms, 20 k-points, bands at 14 k-points) on 16 vCPUs (Intel Xeon), summing to 32 min.", "HSE06 single point, 5 runs (cell with vacuum): from 1.8 min (36 atoms, 6 k-points) to 17 min (108 atoms, 4 k-points) on 16 vCPUs (Intel Xeon), summing to 32 min.", "Together these used 51 vCPU-hours.", "These runs were for 5 cuts of its faces together."]}}